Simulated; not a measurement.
{"formula": "SrCO3", "space_group": "Pnma", "property": "the thermal expansion, the Grüneisen parameter, and the volume and bulk modulus when warm", "method": {"name": "quasi-harmonic phonons, starting from the crystal as relaxed in r²SCAN", "program": "The DFT code; the learned potential PET-OMAD; the learned potential PET-MAD; the learned potential PET-OMat", "settings": {"functional": "r2SCAN", "axes": false}, "run_in": "r²SCAN", "by_quantity": ["bulk modulus: r²SCAN, Reuss's bound at 300 K", "Grüneisen parameter: r²SCAN, quasi-harmonic to first order, at 300 K", "heat capacity: r²SCAN, quasi-harmonic to first order, at constant pressure, with the electrons' part, if any, at 300 K", "linear thermal expansion: r²SCAN, quasi-harmonic to first order, at 300 K; a mean over directions"], "in_general": "Phonons at a few wavevectors are calculated with the crystal pulled and pushed, after relaxing it in the chosen functional. Grüneisen's relation gives the expansion, at the volume of 0 K. Further anharmonicity and magnetic disorder are left out. For 50 simple crystals at 300 K, PBEsol and r²SCAN were typically 5–10% off measurement, and one time in ten a quarter off (Adachi, 2009; Corruccini and Gniewek, 1961; others). The DFT code gives the forces and stresses. Our own scripts take the compliance and the phonons by finite differences, and sum over the modes. Learned potentials, on structures that they relaxed, usually guide the choice of wavevectors and swelling.", "caveats": ["Learned potentials only chose its wavevectors and screened its stability.", "Here the full approximation takes each frequency as a straight line in the strain. In our test on seven cubic crystals, a fifth to a third of its rise over the first-order value came from that simplification.", "This first-order formula was chosen here over the full quasi-harmonic one because it matched measured expansions better, and this crystal may have been among those compared."]}, "caution": "Some of these results are doubtful; see the notes after them.", "structure": {"cell": {"a": 5.992, "b": 5.115, "c": 8.43}, "sites": [["Sr", "4c", 0.2434, 0.25, 0.0837], ["C", "4c", 0.0868, 0.25, 0.7415], ["O", "4c", 0.0962, 0.25, 0.5892], ["O", "8d", 0.0874, 0.0321, 0.8183]], "relaxed_in": "r²SCAN", "starting_structure": "a measured one from the Crystallography Open Database"}, "values": {"mean_linear_thermal_expansion_at_300_K_by_r²SCAN_in_10⁻⁶/K": 18.8, "mean_linear_thermal_expansion_from_300_to_1000_K_by_r²SCAN_in_10⁻⁶/K": null, "mean_Grüneisen_parameter_at_300_K_by_r²SCAN": 1.62, "thermal_pressure_coefficient_at_300_K_by_r²SCAN_in_MPa/K": 3.36, "Reuss_bulk_modulus_at_300_K_by_r²SCAN_in_GPa": "57.3 (and 62.0 at 0 K without vibrations)", "heat_capacity_at_constant_pressure_at_300_K_by_r²SCAN_in_J/(K·mol_of_atoms)": 16.8, "volume_at_300_K_with_vibrations_by_r²SCAN_in_Å³_per_atom": "13.2 (and 12.92 without them)", "mean_linear_thermal_expansion_at_300_K_in_the_full_quasi-harmonic_approximation_by_r²SCAN_in_10⁻⁶/K": 20.9, "share_of_the_positive_part_of_the_expansion_at_300_K_that_modes_with_a_negative_Grüneisen_parameter_cancel_by_r²SCAN_in_%": 0}, "notes_on_the_results": {"notes": ["Thermal expansion, quasi-harmonic to first order, in the DFT code with r²SCAN. The phonons are frozen waves at one special wavevector, in a supercell of 40 atoms, with the crystal pulled and pushed by up to 0.8%. The wavevectors were chosen by the learned potentials PET-OMAD and PET-MAD, which give 21.3 and 19.7 × 10⁻⁶/K for the mean coefficient, on structures that the potentials relaxed and DFT didn't. In our tests such a set typically missed a denser one's mean coefficient by 1%, and one time in ten by 4%.", "At 300 K the mean linear coefficient is 18.8 × 10⁻⁶/K. The mean coefficient is 11.7 at 100 K, 17.2 at 200 K, 19.4 at 400 K, 19.8 at 500 K and 20.2 at 700 K. By 1000 K its mean length has changed by over 1.7%, beyond which this first-order theory isn't trusted. At face value, and if the crystal stays solid, it gives 20.5 at 1000 K, 20.6 at 1300 K and an average of 20.0 from 300 to 1000 K, which isn't counted as a result. The modes and the stiffness are kept as at 0 K, so a real crystal's coefficient usually rises further when hot.", "At 300 K the coefficient is the mean Grüneisen parameter, 1.62, times the heat capacity, 2.08 J/(K cm³), over three times the bulk modulus, 59.8 GPa by Reuss's bound, all at the volume that zero-point motion gives at 0 K. The first two multiply to the thermal pressure coefficient, by which the pressure rises at fixed volume: 3.36 MPa/K. The full quasi-harmonic approximation, which lets the crystal soften as it swells, gives 20.9 × 10⁻⁶/K, and in insulators tends to overshoot. Here the full approximation takes each frequency as a straight line in the strain. In our test on seven cubic crystals, a fifth to a third of its rise over the first-order value came from that simplification.", "The lowest third of the modes, at 130 cm⁻¹ on average and with 50% of their kinetic energy on Sr, have a Grüneisen parameter of 1.72, and add 9.8 × 10⁻⁶/K to the mean coefficient. For the middle third (315 cm⁻¹, 83% on O) those are 1.82 and 8.8, and for the highest (1114 cm⁻¹, 54% on O) 0.15 and 0.2. In our test, a finer set of wavevectors typically moved such a parameter by under 0.1, but by up to 0.4, and a frequency by up to 6%. No mode at these wavevectors has a negative Grüneisen parameter.", "Zero-point motion changes the static crystal's volume by +1.00%, and warming to 300 K by a further +1.14%, which makes 13.20 Å³ per atom. That takes the bulk modulus from the static crystal's 62.0 GPa to 57.3. The heat capacity at 300 K is 16.4 J/(K·mol of atoms) at constant volume, and 16.8 at constant pressure.", "The calculated modes' frequencies follow, in cm⁻¹ at the volume of 0 K, with each one's Grüneisen parameter under an even pressure in brackets. At q = (1/2, 0, 1/2): 2 × 72 (0.44), 2 × 84 (1.47), 2 × 86 (0.64), 2 × 90 (1.42), 2 × 136 (1.19), 2 × 141 (1.56), 2 × 157 (3.09), 2 × 173 (1.99), 2 × 178 (2.42), 2 × 180 (3.14), 2 × 185 (2.09), 2 × 187 (3.33), 2 × 209 (2.07), 2 × 211 (2.00), 2 × 219 (2.02), 2 × 225 (1.92), 2 × 261 (1.34), 2 × 262 (1.29), 2 × 694 (0.17), 2 × 695 (0.17), 2 × 703 (0.23), 2 × 704 (0.23), 4 × 873 (0.03), 4 × 1081 (0.16), 2 × 1422 (0.19), 2 × 1438 (0.18), 2 × 1476 (0.17), 2 × 1485 (0.16). Here q is in the reciprocal axes of the conventional cell.", "In DFT the crystal is stable at the wavevectors that were calculated, near the volume that zero-point motion gives it, and hasn't been tested elsewhere. It is stable throughout the zone in the learned potentials PET-OMAD, PET-MAD and PET-OMat, on structures that the potentials relaxed and DFT didn't. Left out are defects, melting and other changes of phase, and any anharmonicity beyond the modes' shift with strain."], "on_the_method": {"caveats": ["The wavevectors were chosen by the learned potentials PET-OMAD and PET-MAD, which give 21.3 and 19.7 × 10⁻⁶/K for the mean coefficient, on structures that the potentials relaxed and DFT didn't. In our tests such a set typically missed a denser one's mean coefficient by 1%, and one time in ten by 4%.", "For the middle third (315 cm⁻¹, 83% on O) those are 1.82 and 8.8, and for the highest (1114 cm⁻¹, 54% on O) 0.15 and 0.2. In our test, a finer set of wavevectors typically moved such a parameter by under 0.1, but by up to 0.4, and a frequency by up to 6%."]}}, "run_times": {"this_calculation": ["The learned potential PET-OMAD, relaxation, and quasi-harmonic phonons in supercells (20-atom unit cell): 79 s on 4 vCPUs (Intel Xeon).", "The learned potential PET-MAD, relaxation, and quasi-harmonic phonons in supercells (20-atom unit cell): 2.0 min on 4 vCPUs (Intel Xeon).", "The learned potential PET-OMat, relaxation, and quasi-harmonic phonons in supercells (20-atom unit cell): 72 s on 4 vCPUs (Intel Xeon).", "r²SCAN single point, 28 runs (20 atoms, 90 k-points): 8 to 26 s each on 4 vCPUs, summing to 7.5 min.", "r²SCAN single point, 18 runs (40 atoms, 20 k-points): 11 to 37 s each on 16 vCPUs, summing to 5.0 min.", "Together these used 2.1 vCPU-hours."]}}